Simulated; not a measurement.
{"formula": "SrNb2O6", "space_group": "P2_1/c", "property": "Seebeck coefficient against doping and temperature", "of": {"carriers": "electrons"}, "method": {"name": "Boltzmann equation at a constant relaxation time, on HSE06's bands with spin–orbit coupling, as our own script fitted them to its levels and r²SCAN's", "program": "The DFT code and BoltzTraP2 26.3.1", "known_error": "In our only tests with gaps over 1 eV in r²SCAN, on three oxides and TiCoSb, whose gaps reach 2.2 eV, it fell short of all 14 measured coefficients, typically by a third. Our checks add no k-points between the lines that a note describes, so a value can occasionally be off by several times what they show, above all where many bands cross near an edge, as in a supercell."}, "notes": ["Each mass is that of one parabolic band with as many electrons and the same conductivity or Seebeck coefficient.", "The values without an axis are for grains of all orientations side by side. In so low a symmetry the axes are the conductivity's principal ones, which are found anew at each doping and temperature.", "While one sign of carrier conducts, the coefficient depends on how the relaxation time changes with energy, and not on its length. The second set of values has scattering in proportion to the density of states, which in doped crystals missed measurements by more, nearly always falling short, and sometimes had the wrong sign.", "Doping only moves the Fermi level in the static crystal's bands, which is crude at 10²¹ per cm³. Phonon drag and polarons are left out, and whether the crystal can be so doped or so heated isn't calculated.", "The remaining notes are on the crystal's structure and ground state.", "In a wide-gap oxide of Ti, V, Nb, Ta, Mo or W, the gap in r²SCAN is typically 0 to 15% below the measured edge of absorption, by our tests."], "caution": "Some of these results are doubtful; see the notes after them.", "structure": {"cell": {"a": 7.717, "b": 5.601, "c": 11.046, "beta": 90.32}, "sites": [["Sr", "4e", 0.2499, 0.0352, 0.0391], ["Nb", "4e", 0.0122, 0.5258, 0.144], ["Nb", "4e", 0.4765, 0.0336, 0.3573], ["O", "4e", 0.0336, 0.7187, 0.9743], ["O", "4e", 0.0483, 0.6373, 0.712], ["O", "4e", 0.2486, 0.1408, 0.3711], ["O", "4e", 0.2508, 0.0328, 0.6462], ["O", "4e", 0.4491, 0.6421, 0.7129], ["O", "4e", 0.4668, 0.7195, 0.9743]], "relaxed_in": "r²SCAN", "starting_structure": "a measured one from the Crystallography Open Database"}, "values": {"net_doping_per_cm3": [1e+18, 1e+19, 1e+20, 1e+21], "seebeck_coefficient_microvolt_per_K": {"300 K": [-622, -424, -232, -83], "600 K": [-713, -515, -319, -137], "900 K": [-760, -562, -364, -173]}, "seebeck_coefficient_with_scattering_by_density_of_states_microvolt_per_K": {"300 K": [-578, -380, -188, -44], "600 K": [-661, -463, -267, -102], "900 K": [-716, -518, -322, -144]}, "seebeck_coefficient_by_axis_microvolt_per_K": {"best conducting": {"300 K": [-628, -430, -238, -94], "600 K": [-729, -531, -335, -154], "900 K": [-776, -578, -380, -187]}, "second": {"300 K": [-619, -421, -227, -65], "600 K": [-692, -493, -296, -104], "900 K": [-731, -532, -334, -142]}, "third": {"300 K": [-602, -404, -211, -47], "600 K": [-669, -471, -273, -80], "900 K": [-702, -504, -306, -109]}}, "conductivity_over_relaxation_time_1e18_per_ohm_m_s": {"300 K": [0.015, 0.15, 1.5, 16], "600 K": [0.015, 0.15, 1.5, 15], "900 K": [0.015, 0.15, 1.5, 14]}, "conductivity_over_relaxation_time_by_axis_1e18_per_ohm_m_s": {"best conducting": {"300 K": [0.025, 0.25, 2.6, 31], "600 K": [0.029, 0.29, 2.9, 31], "900 K": [0.03, 0.3, 3.0, 31]}, "second": {"300 K": [0.014, 0.14, 1.4, 14], "600 K": [0.013, 0.13, 1.3, 11], "900 K": [0.011, 0.11, 1.1, 9.6]}, "third": {"300 K": [0.0047, 0.047, 0.46, 3.6], "600 K": [0.0038, 0.038, 0.37, 2.7], "900 K": [0.0029, 0.029, 0.28, 2.2]}}, "fermi_level_above_the_conduction_band_bottom_eV": {"300 K": [-0.12, -0.06, 0.01, 0.13], "600 K": [-0.29, -0.18, -0.05, 0.11], "900 K": [-0.49, -0.31, -0.13, 0.09]}, "conductivity_mass_in_electron_masses": {"300 K": [1.9, 1.9, 1.9, 1.8], "600 K": [1.9, 1.9, 1.9, 1.9], "900 K": [1.9, 1.9, 1.9, 2.0]}, "seebeck_mass_in_electron_masses": {"300 K": [2.7, 2.7, 2.7, 2.9], "600 K": [2.7, 2.7, 2.7, 2.7], "900 K": [2.6, 2.6, 2.6, 2.5]}, "highest_power_factor_over_relaxation_time_1e10_W_per_m_K2_s": {"300 K": 11, "600 K": 29, "900 K": 43}, "doping_at_that_power_factor_per_cm3": {"300 K": 7e+20, "600 K": 9e+20, "900 K": 1e+21}, "seebeck_coefficient_at_that_power_factor_microvolt_per_K": {"300 K": -105, "600 K": -148, "900 K": -173}, "gap_of_these_bands_eV": 4.53}, "ground_state": {"method": "r²SCAN", "program": "dft", "energy_above_hull_meV_per_atom": 0, "magnetic_order": "none"}, "notes_on_the_results": {"notes": ["The bands are r²SCAN's, corrected by a fit to HSE06's own levels at 36 k-points. Near the edges the fit misses a point that is left out of it by about 3 meV, on average.", "The bands have a gap of 4.53 eV, against a gap of 3.53 eV in r²SCAN with spin–orbit coupling.", "Within 0.3 eV of their bottom, the conduction bands have minima at Γ (one valley), at Γ (one valley, 0.09 eV higher), at the zone-boundary point k = (0, 0.5, 0) (one valley, 0.16 eV higher) and at a point near k = (0.02, 0, 0.36) (2 valleys, 0.30 eV higher). Here k is in the reciprocal axes of the conventional cell. Valleys with a barrier of under 15 meV between them count as one. Where two bands cross, the interpolation can make the crossing look like a valley.", "The sums count the calculated bands' states within 1.2 eV of the band edges, with BoltzTraP2's limit on the Fermi function's argument (fd._FD_XMAX) set to 60. For the second set, our script finds the mean squared velocity at each energy in bins of 0.005 meV, on up to eight randomly shifted k-meshes.", "BoltzTraP2 interpolated the bands from 408 k-points that symmetry leaves distinct, and misses further points near the edges by about 1 meV. The crystal's lattice planes lie up to 11.0 Å apart, so each k-point near a band edge was put on a line of 12 across the zone, at right angles to those planes. As a check, the sums were repeated with lines of half as many, and with a Fourier series that is smoother from one line to the next, each time with other random shifts. That changes the given tables of Seebeck coefficients and conductivities by 5% or less, with a coefficient's size taken as at least 86 μV/K and at most 500.", "The highest power factor is sought among the dopings of 10¹⁷ to 10²¹ per cm³ that give the coefficient the carriers' own sign, and leave the Fermi level within 0.5 eV of the gap. At 900 K it is still rising at one of those limits."]}, "run_times": {"this_property": ["r²SCAN+SOC single point with band energies, 13 runs (36 atoms, 24 k-points): from 29 s (bands at 6 k-points) to 5.0 min (bands at 44 k-points) on 16 vCPUs, summing to 28 min.", "Gaussian-process model of a hybrid's correction to the bands, 3 runs: 1 to 3 s each on 4 vCPUs (Intel Xeon), summing to 6 s.", "HSE06+SOC single point with band energies, 5 runs (36 atoms, 12 k-points, bands at 6 k-points, light settings): 3.2 to 3.6 min each on 32 vCPUs (AMD EPYC), summing to 17 min.", "BoltzTraP2, band interpolation and Boltzmann transport, 3 runs (36 atoms): from 36 s (37 bands, 408 irreducible k-points) to 69 s (36 bands, 234 irreducible k-points) on 4 vCPUs (AMD EPYC), summing to 2.9 min.", "BoltzTraP2, band interpolation and search for valleys (36 atoms, 37 bands, 149 irreducible k-points): 6 s on 4 vCPUs (AMD EPYC).", "Together these used 17 vCPU-hours."]}}